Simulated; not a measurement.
{"material": "amorphous Sb₅S₇₃Te₂₂", "nominal_atomic_percent": {"S": 73.0, "Sb": 5.0, "Te": 22.0}, "how_its_cells_were_made": "A learned potential (a NEP) cooled 6 melts of about 100 atoms (starting temperature 1200 K) at 0.7 K/ps, under 0.3 GPa, and another, PET-MAD, annealed them. VASP, in r²SCAN+rVV10 without spin, then relaxed each glass's atoms and volume at 0 K. The melts were cooled under a load, which was chosen to bring six trial glasses near their measured densities. So fast a quench leaves more disorder than a real glass has, and the composition may really crystallise or unmix.", "cell": "Number 6 of 6. One cell's values scatter about the glass's.", "atoms_in_the_cell": {"S": 74, "Sb": 6, "Te": 22}, "structure": {"method": "A learned potential's quench, last relaxed in r²SCAN+rVV10 by our DFT code.", "cubic_cell_side_angstrom": 14.236, "positions_angstrom": {"S": [[0.38, 7.05, 0.64], [6.4, 4.33, 9.29], [7.24, 10.41, 1.9], [5.3, 12.46, 7.78], [2.85, 11.82, 0.67], [11.7, 7.97, 7.47], [0.97, 14.06, 11.01], [4.51, 7.51, 0.78], [4.89, 1.72, 7.52], [11.95, 12.68, 11.95], [4.0, 5.44, 3.6], [11.41, 8.38, 11.54], [11.27, 6.19, 0.64], [13.2, 9.04, 6.59], [12.11, 6.43, 11.47], [9.49, 6.06, 8.21], [2.92, 10.76, 9.43], [8.83, 14.11, 10.5], [11.01, 1.74, 5.81], [13.78, 4.89, 3.18], [13.12, 11.75, 5.12], [9.52, 3.11, 12.7], [6.71, 1.44, 6.6], [10.51, 7.91, 1.3], [2.74, 7.04, 11.81], [9.52, 10.75, 13.3], [7.87, 6.57, 13.61], [1.32, 0.48, 4.37], [8.41, 12.15, 10.08], [6.28, 11.76, 0.73], [13.63, 12.21, 8.49], [4.43, 10.74, 3.87], [6.88, 0.66, 2.4], [12.26, 12.24, 6.94], [10.43, 0.89, 7.61], [13.28, 6.11, 9.83], [12.71, 1.96, 12.67], [1.19, 8.27, 11.37], [0.79, 6.37, 2.59], [10.79, 12.35, 13.58], [12.03, 5.58, 4.07], [10.35, 0.43, 2.35], [11.51, 3.5, 13.19], [8.33, 6.27, 11.7], [8.91, 9.64, 6.88], [0.75, 0.96, 7.88], [11.66, 1.69, 9.06], [8.49, 2.9, 0.24], [4.18, 2.81, 0.78], [1.99, 0.05, 9.14], [9.63, 3.19, 5.29], [8.52, 5.7, 3.0], [3.16, 7.08, 8.56], [10.82, 3.44, 9.72], [8.61, 12.19, 4.41], [1.11, 6.46, 6.01], [8.99, 11.25, 2.64], [14.17, 7.95, 5.18], [13.31, 2.02, 1.63], [2.39, 10.67, 4.1], [7.01, 9.81, 6.07], [7.23, 0.98, 9.83], [12.44, 9.29, 13.05], [12.05, 10.64, 2.1], [4.05, 2.04, 4.13], [12.88, 0.7, 0.11], [2.32, 11.12, 6.11], [5.98, 0.44, 13.27], [3.29, 11.93, 12.91], [2.95, 7.28, 6.52], [11.89, 8.73, 2.7], [4.68, 12.77, 4.02], [13.36, 10.47, 9.58], [6.66, 4.49, 5.87]], "Sb": [[4.74, 4.27, 7.52], [11.79, 5.11, 8.06], [8.27, 0.42, 0.39], [9.53, 7.37, 6.06], [5.47, 3.66, 2.71], [8.14, 3.3, 7.69]], "Te": [[0.08, 11.37, 1.05], [1.74, 4.86, 12.31], [1.75, 9.08, 0.75], [1.5, 9.0, 8.99], [6.51, 7.07, 6.13], [7.22, 8.07, 10.25], [3.02, 0.01, 12.32], [3.56, 13.25, 6.21], [13.38, 13.82, 3.87], [1.08, 3.45, 8.11], [10.4, 4.57, 2.46], [2.94, 0.94, 2.32], [5.59, 5.63, 14.01], [5.23, 10.07, 7.87], [8.73, 0.42, 4.0], [1.37, 2.86, 1.12], [6.2, 2.23, 11.71], [2.78, 3.32, 10.29], [6.01, 9.4, 12.18], [13.91, 11.13, 12.24], [5.34, 7.37, 3.18], [7.45, 11.81, 12.5]]}}, "density": {"method": "The volume that VASP's r²SCAN+rVV10 gave after the learned potential's quench.", "known_error": "It was about 4% under the measured density in 32 chalcogenide glasses and films.", "g_per_cm3": 3.4}, "thermal_conductivity": {"method": "Calculated by the harmonic theory of Allen and Feldman, in r²SCAN+rVV10 without spin, by our plane-wave PAW DFT code. That relaxed the cell's atoms again at its volume, to 0.003 eV/Å, and found its force constants by perturbation theory, at 300 eV and Γ. They were interpolated to 4×4×4 wavevectors, with the long-ranged forces of the Born charges. A mode's diffusivity sums its couplings to the others by the heat flux, and we gave that sum's delta function a Gaussian's standard deviation of 0.49 meV, which is four spacings of the lower half of the modes. The modes have Bose–Einstein statistics, and the structure is frozen at every temperature. Anharmonicity, the long free paths of sound waves, any electrons' heat and a film's interfaces are left out.", "known_error": "It usually reads low, and it failed its check on changes. For about 35 chalcogenide glasses and films at room temperature, it gave a median of about 0.75 of the measured value, and 0.6 to 1.15 for eight in ten. Most bulk selenides read about 0.7, as did Ge₂Sb₂Te₅, the best-measured film, while one laboratory's films and two Te-rich glasses mostly read high. It followed the changes among bulk Ge–Ga–Se glasses, but among like tellurides it did worse than assuming none. Other temperatures are unchecked, and many such glasses soften or crystallise below 600 K.", "cautions": ["Some of these results are doubtful; see the notes after them."], "at_300_k_w_per_m_k": 0.149, "along_x_y_and_z_at_300_k_w_per_m_k": [0.143, 0.158, 0.147], "by_temperature_w_per_m_k": {"100 K": 0.133, "150 K": 0.142, "200 K": 0.146, "250 K": 0.148, "300 K": 0.149, "400 K": 0.15, "500 K": 0.151, "600 K": 0.151}, "notes_on_the_results": {"cautions": ["In this cell, some interpolated modes away from Γ are imaginary, and are left out."]}}, "dielectric_response": {"method": "Perturbation theory in r²SCAN+rVV10 by our DFT code, on one shifted k-point, with the ions' part from the harmonic modes at Γ. One soft mode can dominate that part in a cell.", "known_error": "These weren't checked against measurements, and defect levels in a quenched cell's gap can inflate them. In 99 chalcogenide cells the electronic constant was a median 6% above that of a method in VASP, and the static one 9%. In this cell, the program warned that the k-points may be too few for this response.", "electronic_dielectric_constant": 8.38, "static_dielectric_constant": 16.0, "mean_born_charges_e": {"S": -0.73, "Sb": 3.35, "Te": 1.53}}, "run_times": ["r²SCAN+rVV10 relaxation, perturbation theory with a field and Allen–Feldman sums in our DFT code (102 atoms): 787 s on 16 vCPUs (AMD EPYC)."]}